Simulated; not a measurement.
{"formula": "C14H14O3", "space_group": "P-1", "property": "orbital make-up of the electronic states", "method": {"name": "r²SCAN+rVV10, with Löwdin's projections of the states", "program": "our DFT code", "known_error": "In our tests on 61 crystals, our DFT code and VASP agreed within 0.05 eV on a centre and 1 point on a share nine times in ten, but another choice of orbitals often changes a share by 10 to 60% of itself, and typically moves a centre by 0.1 eV, or by 0.3 for an early metal's d and 0.7 for a metal's p."}, "notes": ["Our DFT code projects the states on free atoms' orbitals, made orthogonal by Löwdin's method, and our own script averages over energy, so counts and shares are approximate.", "A shell's centre is the mean energy of the middle 80% of its filled states, over all its element's atoms, and its marks are the means around their 10% and 90% points. Its count includes its share of the bonds, so a formally empty shell has one too.", "What a shell has below the lowest energy that is counted, as in the 2s bands of N, O and F, is left out, so its count can be short.", "Energies are from the valence-band top, and states are counted down to −12 eV. A shell may have gaps between its marks, so its centre is a mean and needn't be a level. Weight in a distant band can pull a mark far out, and the centre too.", "The shares of the highest filled and the lowest empty state are means over any states that are degenerate with them. Those within 0.3 eV can differ, since a flatter band nearby can outweigh that state.", "The rest of the states lies in shells that aren't named, such as most elements' outer s, or in no orbital, as between the atoms.", "The remaining notes are on the crystal's structure and ground state.", "In a crystal of molecules, the gap in r²SCAN+rVV10 was typically 35 to 45% narrower than by G₀W₀ in our tests."], "values": {"filled_shells": {"C 2p": {"electrons_per_atom": 2.7, "centre_eV": -5.28, "lower_mark_eV": -9.3, "upper_mark_eV": -1.5}, "H 1s": {"electrons_per_atom": 0.6, "centre_eV": -5.83, "lower_mark_eV": -9.9, "upper_mark_eV": -3.6}, "O 2p": {"electrons_per_atom": 4.6, "centre_eV": -5.11, "lower_mark_eV": -9.5, "upper_mark_eV": -1.5}}, "shares_within_0.3_eV_of_the_valence_band_top_percent": {"C 2p": 81, "O 2p": 16, "H 1s": 2, "the rest": 1}, "shares_within_0.3_eV_of_the_conduction_band_bottom_percent": {"C 2p": 71, "O 2p": 23, "H 1s": 4, "the rest": 3}, "shares_of_the_highest_filled_state_percent": {"C 2p": 86, "O 2p": 10, "H 1s": 2, "the rest": 1}, "shares_of_the_lowest_empty_state_percent": {"C 2p": 69, "O 2p": 25, "H 1s": 4, "the rest": 3}}, "structure": {"cell": {"a": 7.07, "b": 7.41, "c": 10.522, "alpha": 88.47, "beta": 74.18, "gamma": 76.09}, "sites": [["C", "2i", 0.0126, 0.2103, 0.2898], ["C", "2i", 0.0688, 0.4718, 0.1573], ["C", "2i", 0.053, 0.4047, 0.7399], ["C", "2i", 0.1015, 0.2783, 0.1708], ["C", "2i", 0.1114, 0.669, 0.6032], ["C", "2i", 0.1478, 0.4733, 0.617], ["C", "2i", 0.2035, 0.7387, 0.4814], ["C", "2i", 0.2268, 0.1486, 0.0558], ["C", "2i", 0.2787, 0.3559, 0.5081], ["C", "2i", 0.3277, 0.6269, 0.375], ["C", "2i", 0.3705, 0.4277, 0.3863], ["C", "2i", 0.3897, 0.6618, 0.8512], ["C", "2i", 0.4107, 0.7229, 0.2525], ["C", "2i", 0.5016, 0.2917, 0.284], ["H", "2i", 0.0347, 0.0614, 0.3009], ["H", "2i", 0.1348, 0.5284, 0.0641], ["H", "2i", 0.179, 0.1516, 0.6854], ["H", "2i", 0.1675, 0.1773, 0.9696], ["H", "2i", 0.174, 0.8886, 0.4736], ["H", "2i", 0.229, 0.0047, 0.0813], ["H", "2i", 0.2859, 0.5764, 0.8461], ["H", "2i", 0.3032, 0.792, 0.9053], ["H", "2i", 0.3832, 0.1625, 0.0253], ["H", "2i", 0.3581, 0.6881, 0.1698], ["H", "2i", 0.3607, 0.8729, 0.2712], ["H", "2i", 0.4178, 0.1158, 0.4316], ["H", "2i", 0.4242, 0.3114, 0.7792], ["H", "2i", 0.4963, 0.5851, 0.903], ["O", "2i", 0.0786, 0.2217, 0.7622], ["O", "2i", 0.3148, 0.1737, 0.5238], ["O", "2i", 0.4682, 0.8797, 0.6941]], "relaxed_in": "r²SCAN+rVV10", "starting_structure": "a measured one from the Crystallography Open Database"}, "ground_state": {"method": "r²SCAN+rVV10", "program": "our DFT code", "energy_above_hull_meV_per_atom": 143, "magnetic_order": "none"}, "notes_on_the_results": {"notes": ["The remaining notes are on the crystal's structure and ground state.", "Its volume ends 6% smaller than in the measured structure from which it began. The calculation leaves out thermal and zero-point expansion."]}, "run_times": {"this_property": ["Our DFT code, r²SCAN+rVV10 single point with density of states (62 atoms, 48 k-points, 432-point k-mesh for the density of states): 2.4 min on 16 vCPUs (AMD EPYC)."]}}